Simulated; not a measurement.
{"fragment": "CH3O", "formula": "CH3O", "covered_by": "Br*, 7 in the cell, or 6.3 a nm²", "face": "Mo(321)", "about": "Part of a network of reactions for the thermal atomic layer deposition of Mo on itself. The slab was cut from the crystal at rev-vdW-DF2's lattice (a = 3.149 Å), and is 8.2 Å thick, with its lowest 45% of atoms held. It has narrow (110) terraces, between close-packed steps. In rev-vdW-DF2's tests of this slab with Cl, CO and an adatom, a finer k-mesh than the energies' moved an energy of adsorption by up to 0.02 eV (0.9%), a wider cell (where the site was the same) by 0.010 eV (0.5%), and more held layers by 0.007 eV (0.4%), where the percentages are of those energies' mean size.", "method": "Plane-wave PAW DFT in our DFT code. rev-vdW-DF2 made the structures and vibrations, from starts that learned potentials proposed, and r²SCAN+rVV10, optB88-vdW and RPBE are single points on those structures. optB88-vdW is close kin to rev-vdW-DF2, so their agreement shows little. RPBE has no dispersion, so it binds large fragments too weakly, to the slab and to each other. A star marks what is adsorbed. Energies are electronic, with no zero-point energy unless they say so. PET-MAD ran with D3 dispersion. The slab is Mo66, with its lowest 30 atoms held, in a cell of 1.11 nm² by 25 Å, with a dipole correction. Its k-mesh is 2×2 shifted for structures and 3×3 for energies, which are extrapolated from a Gaussian smearing of 0.2 eV. Each energy had a search for lower electronic states. rev-vdW-DF2's also tested for a magnet, and the other methods have spin only where it found one. In a bond or a structure the slab's atoms are marked (s) and the layer's (l), and z is from the slab's highest atom under the layer alone. Atoms count as bonded within 1.22 times the sum of their covalent radii plus 0.1 Å, and hollows of different stacking aren't told apart. Wavenumbers are with the slab held still, so by the reduced mass the stretch of a bond to one of its atoms is too low, by up to about half where that atom is much the lighter. The layer is held still too, so the stretch of a heavy atom's bond to one of its light atoms can be several times too low. The layer's copies are spectators, and whatever the equation names is added to them. Every structure has that same count, which stay whole on the slab but are arranged anew, and its energy is taken against the layer alone, as its own search arranged it, which needn't be the lowest way. What is added can squeeze the spectators into the rest of a small cell, which can cost more than on a wide face at this coverage. Only a metal atom that is added, bare or in a complex, may bond to spectators, and not if one of its ligands is their like. Any other bond to one counts as another species, and so as another step. Whether such a layer would form, or last at a process's temperature, isn't tested here.", "the_layer_alone_in_rev-vdW-DF2": {"copies_by_their_bonds": {"Br to 3 Mo": 4, "Br to 2 Mo": 3}}, "known_errors": ["Against 9 binding energies of H, O and small molecules on Ru, Rh and Ir, derived from measurements, the mean absolute error was 0.33 eV (29% of the mean size) in rev-vdW-DF2, 0.49 (43%) in r²SCAN+rVV10, 0.33 (29%) in optB88-vdW and 0.29 (25%) in RPBE. In rev-vdW-DF2, all of them were too strong. RPBE's error is mostly that of NH₃ and two alkanes, which it binds too weakly or not at all. In rev-vdW-DF2, 7 differences between them of over 0.2 eV (0.61 on average) were 25% off, and 100% had the right sign. So rev-vdW-DF2 missed our pass mark (0.2 eV and 25%, with differences under 50% off and 85% right in sign). Trends between faces are barely tested. No measured case had a halogen, a precursor or a large ligand, or was on Mo or a compound.", "That check is of clean faces. Among spectators only two values were checked, water's binding among O on Ru and CO's barrier to burning among O on Rh (with 0.44 of a layer, against the measured 0.5), and the mean absolute error was 0.18 eV (20% of the mean size) in rev-vdW-DF2, 0.33 (37%) in r²SCAN+rVV10, 0.18 (21%) in optB88-vdW and 0.27 (30%) in RPBE. These are too few for a pass.", "A lower arrangement may exist. A fragment that is no step's reactant has seldom had such a start.", "Of 161 random states and tops on covered faces, a search twice as long from another seed found one lower by over 0.1 eV for 29 (18%), by 1.12 eV at most, and only a higher one for 25. It found one for 1 of the 2 that had none.", "In 14 random cases with no spin in the narrower cells, VASP's r²SCAN+rVV10 gave the saddles' heights over their two ends within 0.008 eV of this program's on average (1.0% of their mean size), and 0.04 eV at worst."], "search": "The learned potential PET-MAD relaxed 68 starts, and then 32 changes to the lowest. Some were set aside, as it bonded to a spectator (4 starts); it broke up (1 start). Another learned potential relaxed the lowest again. DFT relaxed 5 of the proposed structures.", "reaction": "CH4(g) + H2O(g) → CH3O* + 1.5 H2(g)", "its_energy_eV": {"covered": {"rev-vdW-DF2": -0.31, "r²SCAN+rVV10": -0.37, "optB88-vdW": -0.41, "RPBE": 0.59, "range": "1.00 eV, 238% of their mean size (0.10 eV without RPBE)", "signs": "differ, but only by RPBE's"}, "clean": {"rev-vdW-DF2": -0.82, "r²SCAN+rVV10": -0.89, "optB88-vdW": -0.92, "RPBE": -0.17}}, "rise_from_the_clean_face_eV": {"rev-vdW-DF2": 0.51, "r²SCAN+rVV10": 0.51, "optB88-vdW": 0.51, "RPBE": 0.76, "range": "0.25 eV, 44% of their mean size (0.00 eV without RPBE)", "signs": "agree"}, "in_rev-vdW-DF2": {"bonded": "O to 2 Mo", "bonded_on_the_clean_face": "O to 2 Mo", "bonds_to_the_slab_Å": {"O5–Mo(s)": [2.05, 2.07]}, "own_bonds_Å": {"C1–H2": 1.1, "C1–H3": 1.1, "C1–H4": 1.1, "C1–O5": 1.43}, "bader_charge_e": -0.55, "bader_charges_e": {"C1": 0.47, "H2": 0.02, "H3": 0.03, "H4": 0.03, "O5": -1.1}, "work_function_eV": {"the_layer_alone": 4.72, "with_it": 4.49}, "wavenumbers_cm-1": "72 129 169 209 386 440 986 1117 1137 1409 1428 1431 2921 2998 3021", "to_the_nearest_spectators_Å": ["O5–Br(l) 3.07", "O5–Br(l) 3.12", "C1–Br(l) 3.83"], "structure_Å": "C1 0.00 0.00 2.81; H2 -0.33 -1.04 2.63; H3 -0.85 0.60 3.14; H4 0.78 0.01 3.58; O5 0.53 0.56 1.60; Mo(s) 1.54 -0.37 0.08; Mo(s) -0.41 1.55 0.05; Br(l) -1.04 3.16 2.07; Br(l) 3.02 -1.24 2.16; Br(l) -3.31 -0.71 1.02"}, "run_times": ["a search for a fragment's layers with the learned potential PET-MAD (80 atoms): 1,200 s on 16 vCPUs (AMD EPYC).", "anneals by molecular dynamics, and relaxations with a learned potential, and not DFT (73 atoms): 96 s on one shared H100.", "relaxations with a learned potential, and not DFT, 2 runs (73 to 78 atoms): 1 s each on one shared H100.", "rev-vdW-DF2 relaxation of a slab in our DFT code, 9 runs (73 to 78 atoms): 66 to 213 s each on 16 vCPUs (AMD EPYC).", "rev-vdW-DF2 single point on a slab in our DFT code, with a search for lower electronic states, 3 runs (73 to 78 atoms): 28 to 418 s each on 16 vCPUs (AMD EPYC).", "a search for a fragment's poses with the learned potential PET-MAD (71 atoms): 129 s on 16 vCPUs (Intel Xeon).", "a search for a fragment's poses among spectators with the learned potential PET-MAD (78 atoms): 215 s on 16 vCPUs (AMD EPYC).", "r²SCAN+rVV10 single point on a slab in our DFT code, with a search for lower electronic states, 2 runs (73 to 78 atoms): 163 to 178 s each on 16 vCPUs (AMD EPYC).", "optB88-vdW single point on a slab in our DFT code, with a search for lower electronic states, 2 runs (73 to 78 atoms): 58 to 202 s each on 16 vCPUs (AMD EPYC, Intel Xeon).", "RPBE single point on a slab in our DFT code, with a search for lower electronic states, 2 runs (73 to 78 atoms): 48 to 64 s each on 16 vCPUs (AMD EPYC).", "rev-vdW-DF2 force constants of an adsorbate by finite differences in our DFT code (78 atoms): 1,330 s on 16 vCPUs (Intel Xeon)."]}